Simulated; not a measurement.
{"material": "amorphous SiO₂/largely crystalline HfO₂ with an oxide layer of 50% Ag and 50% Dy", "family": "dipole layers between amorphous silica and largely crystalline hafnia", "design": {"dopant": "Ag", "codopant": "Dy", "share": 50}, "added_cations_1e14_per_cm2": {"Ag": 3.63, "Dy": 3.63}, "method": "Learned potentials made this structure. NEP89 quenched the two films, and PET-MAD relaxed them, and then, with every mass set to 25 u, melted the middle of the stack at 5000 K, held it at 3200 K for 4.5 ps, cooled it to 1400 K in 9 ps and then to 100 K, and relaxed it. r²SCAN in our DFT code at 500 eV (PAW, Γ point, dipole correction) then relaxed it for up to 12 steps, towards 0.12 eV/Å. Atoms tagged 0 stayed where the potentials put them, and those tagged 2 moved as one body. The undoped stacks' and crystalline oxides' values were calculated beforehand in our DFT code, with the same PAW files. A threshold shift is the vacuum step of a blank, which is the same stack with a layer of HfO₂, less this stack's. The learned potential is poor for open 4f shells, so it melted Y in place of Dy, and only the DFT relaxation tells the two apart. There Dy is trivalent, with its 4f electrons held in the core, so their levels are left out of the gap.", "check_against_measurements": "This method missed its check: for six elements, differences between mean shifts were 0.32 V off, where 0.25 was allowed and predicting no change gives 0.44. That supports a large change's direction, and not its size. The other quantities are unchecked. No measured shift was compared for Ag. Measured with Dy alone, in other stacks: about −0.25 V from a 1 nm cap, of which an unknown share reached the interface (Van Elshocht et al., Journal of Vacuum Science and Technology B 27, 209, 2009).", "limits": "There is no silicon channel, gate metal or fixed charge, and the layer was put at the interface by hand. The potentials have no explicit long-range electrostatics. PET-MAD's energies favour large dipoles more than r²SCAN's do, so it probably exaggerates differences between layers. The slab's free faces can set its gap. The melt's height is fixed by an assumed volume for each oxide, which the added thickness mostly repeats.", "note": "This is one small glass. Its step scatters from glass to glass by 0.6 to 1.2 V, depending on the layer, so only the mean of many is a prediction. A state's shares are as our DFT code divides it among the atoms, and another division would give other shares.", "caution": "Some of these results are doubtful; see the notes after them.", "zero_of_the_shifts": "The blank only adds HfO₂ to HfO₂, which should shift nothing, yet its vacuum step lies 0.26 ± 0.05 V from that of the stack with no layer, for an unknown cause. So the zero of these shifts is unsure by about that much, and those from the blank were mostly more negative than the measured ones.", "threshold_shift_of_all_cells_V": {"mean": -0.834, "standard_error": 0.084, "cells": 120, "mean_from_the_stack_with_no_layer": -0.566}, "r2SCAN": {"vacuum_step_hafnia_less_silica_eV": -1.334, "slab_gap_eV": 2.584, "highest_filled_state_shares": {"Si": 0.01, "O": 0.41, "Hf": 0.01, "Dy": 0.0, "Ag": 0.56}, "lowest_empty_state_shares": {"Si": 0.03, "O": 0.43, "Hf": 0.04, "Dy": 0.02, "Ag": 0.48}, "threshold_shift_V": -0.282, "largest_force_left_eV_per_angstrom": 0.111, "dopants": {"Ag": {"effective_coordination_number": 2.33, "oxygen_bond_angstrom": 2.216, "share_of_its_oxygens_on_Si": 0.5, "share_of_its_oxygens_on_Hf": 0.38}, "Dy": {"effective_coordination_number": 5.01, "oxygen_bond_angstrom": 2.247, "share_of_its_oxygens_on_Si": 0.25, "share_of_its_oxygens_on_Hf": 0.75}}, "Si_O_Si_bridges": 42, "oxygens_on_one_Si": 12, "O_O_bonds": 0}, "structure_from_the_learned_potentials": {"cell_angstrom": [10.5, 10.5, 29.0], "elements": "Si O Si O O O O O O Si O O O O Si Si O Si O Si O O O O Si O Si Si O O Si O O Si Si Si O O O Si O Si O O O Si Si Si Si O O O O O O O O O O O Si Si O O Si O O Si O O O O Hf O O O O O O O O O O O Hf Hf Hf O Hf O O O O O Hf Hf O O Hf O Hf O O O Hf O O O O Hf Hf O O Hf O O O O Hf Hf O O Hf Hf O O Hf O O Hf O O O Hf Hf O O O Hf O Hf O Hf O O Dy Ag O Ag Dy O O Ag Dy O O O Dy O Ag", "tags": "1110101011001010111000011000011000001001101011011110011011100010000111001111212221121112122211122121222212112221222121112112111221111221122122221111111111111111", "positions_angstrom": [[4.755, 10.176, 11.617], [9.413, 3.885, 11.572], [0.566, 0.748, 16.975], [9.895, 1.526, 6.271], [3.49, 0.712, 11.507], [2.95, 8.216, 5.548], [0.736, 1.683, 15.659], [3.954, 6.67, 8.973], [7.34, 2.719, 9.954], [9.779, 2.341, 11.829], [7.539, 0.433, 5.502], [5.524, 9.154, 5.473], [2.461, 8.491, 9.916], [8.316, 4.594, 7.914], [7.289, 1.344, 10.792], [4.426, 3.384, 8.796], [3.544, 3.198, 12.697], [7.272, 4.206, 9.152], [10.418, 1.462, 10.6], [0.412, 2.685, 6.813], [1.203, 8.597, 7.46], [1.874, 0.763, 8.438], [1.94, 2.366, 6.397], [10.305, 7.491, 14.804], [8.929, 7.338, 13.919], [10.326, 4.081, 6.248], [7.068, 9.426, 5.944], [8.041, 10.284, 8.543], [0.317, 2.795, 8.442], [4.858, 9.091, 10.361], [10.01, 2.319, 14.752], [9.375, 7.399, 7.494], [2.1, 6.208, 7.043], [9.219, 7.242, 5.876], [4.06, 9.236, 6.203], [2.875, 1.327, 7.248], [0.102, 2.288, 13.218], [3.12, 4.274, 8.468], [8.546, 5.795, 5.551], [8.168, 4.95, 11.912], [5.983, 0.78, 11.531], [1.636, 7.568, 6.27], [8.848, 6.246, 12.676], [5.764, 4.244, 8.443], [7.576, 5.25, 10.374], [3.439, 2.346, 11.341], [8.265, 1.59, 6.379], [3.932, 8.313, 9.238], [1.306, 7.419, 10.384], [4.592, 2.914, 10.332], [7.738, 10.441, 10.083], [0.289, 7.352, 5.344], [3.415, 0.221, 6.204], [1.363, 6.976, 11.898], [0.069, 9.678, 16.929], [9.588, 9.929, 8.207], [7.022, 4.302, 12.814], [2.089, 2.614, 10.469], [8.351, 1.488, 12.065], [7.849, 1.303, 7.958], [10.303, 8.498, 8.257], [2.657, 5.803, 8.517], [1.472, 6.008, 9.568], [7.112, 9.356, 7.576], [8.732, 4.411, 6.37], [4.313, 8.902, 7.754], [8.168, 8.371, 5.342], [1.074, 1.827, 9.486], [4.304, 5.52, 14.624], [10.44, 8.094, 9.82], [4.19, 2.051, 7.894], [7.878, 3.098, 5.877], [7.623, 0.111, 13.837], [0.795, 5.64, 19.946], [9.631, 6.588, 17.201], [2.318, 7.868, 18.349], [0.689, 4.233, 23.657], [6.411, 3.885, 19.112], [4.19, 4.234, 23.657], [0.69, 9.482, 23.658], [9.442, 1.824, 21.648], [6.073, 1.347, 14.122], [7.869, 6.744, 15.1], [7.69, 9.481, 23.657], [8.347, 4.936, 16.426], [3.731, 6.471, 16.234], [2.383, 1.511, 19.463], [4.192, 9.482, 23.657], [3.349, 8.142, 19.881], [5.941, 9.799, 21.838], [5.939, 1.826, 21.648], [9.442, 9.799, 21.837], [5.532, 0.664, 17.626], [6.984, 6.254, 17.544], [6.993, 8.007, 16.511], [2.44, 8.332, 23.228], [4.187, 7.042, 23.595], [2.032, 0.775, 17.644], [9.441, 3.082, 23.23], [3.982, 10.486, 19.959], [4.191, 5.667, 22.127], [7.693, 4.233, 23.658], [7.693, 7.04, 23.598], [4.192, 1.792, 23.604], [9.406, 9.946, 18.969], [2.44, 4.551, 21.839], [3.915, 5.995, 20.006], [1.906, 5.539, 17.072], [9.442, 4.546, 21.835], [5.941, 3.082, 23.231], [9.442, 8.331, 23.229], [7.799, 0.377, 19.958], [0.691, 7.04, 23.601], [4.192, 0.42, 22.132], [2.435, 7.078, 21.644], [7.754, 6.016, 20.086], [0.692, 1.791, 23.603], [3.582, 3.041, 18.978], [5.936, 5.716, 19.182], [0.718, 7.736, 16.765], [2.442, 1.829, 21.649], [6.741, 3.864, 16.023], [9.532, 6.292, 19.237], [2.441, 3.084, 23.232], [1.137, 3.135, 19.259], [0.573, 0.463, 20.012], [2.46, 4.784, 18.887], [5.942, 4.55, 21.839], [5.942, 7.075, 21.646], [6.012, 10.092, 19.169], [5.204, 8.232, 19.182], [4.404, 5.213, 17.694], [5.055, 7.993, 16.337], [7.692, 0.417, 22.13], [0.69, 5.669, 22.128], [9.101, 4.405, 18.264], [6.845, 9.705, 15.41], [7.691, 1.79, 23.6], [0.692, 0.419, 22.131], [9.777, 1.258, 17.888], [7.693, 5.666, 22.128], [9.444, 7.075, 21.646], [5.941, 8.332, 23.227], [2.442, 9.803, 21.84], [7.638, 9.147, 18.107], [5.323, 2.955, 17.524], [4.695, 7.345, 13.448], [4.84, 9.485, 13.071], [2.483, 5.135, 12.438], [4.829, 0.214, 15.428], [8.883, 1.18, 14.831], [2.394, 7.93, 15.687], [2.368, 3.546, 15.921], [5.452, 3.529, 14.107], [9.609, 3.772, 15.308], [10.194, 8.192, 19.11], [4.192, 2.33, 15.691], [9.543, 2.741, 19.521], [8.437, 8.793, 13.391], [1.93, 7.779, 13.678]]}, "structure_after_r2SCAN": {"cell_angstrom": [10.5, 10.5, 29.0], "elements": "Si O Si O O O O O O Si O O O O Si Si O Si O Si O O O O Si O Si Si O O Si O O Si Si Si O O O Si O Si O O O Si Si Si Si O O O O O O O O O O O Si Si O O Si O O Si O O O O Hf O O O O O O O O O O O Hf Hf Hf O Hf O O O O O Hf Hf O O Hf O Hf O O O Hf O O O O Hf Hf O O Hf O O O O Hf Hf O O Hf Hf O O Hf O O Hf O O O Hf Hf O O O Hf O Hf O Hf O O Dy Ag O Ag Dy O O Ag Dy O O O Dy O Ag", "tags": "1110101011001010111000011000011000001001101011011110011011100010000111001111212221121112122211122121222212112221222121112112111221111221122122221111111111111111", "positions_angstrom": [[4.714, 10.155, 11.577], [9.376, 3.803, 11.531], [0.351, 0.584, 16.889], [9.895, 1.526, 6.271], [3.451, 0.682, 11.462], [2.95, 8.216, 5.548], [0.565, 1.548, 15.606], [3.954, 6.67, 8.973], [7.301, 2.69, 9.927], [9.732, 2.26, 11.792], [7.539, 0.433, 5.502], [5.524, 9.154, 5.473], [2.455, 8.47, 9.932], [8.316, 4.594, 7.914], [7.251, 1.321, 10.767], [4.426, 3.384, 8.796], [3.46, 3.151, 12.679], [7.266, 4.186, 9.137], [10.388, 1.394, 10.564], [0.412, 2.685, 6.813], [1.203, 8.597, 7.46], [1.874, 0.763, 8.438], [1.94, 2.366, 6.397], [10.146, 7.397, 14.751], [8.788, 7.24, 13.856], [10.326, 4.081, 6.248], [7.068, 9.426, 5.944], [8.041, 10.284, 8.543], [0.317, 2.795, 8.442], [4.852, 9.084, 10.33], [9.861, 2.186, 14.683], [9.375, 7.399, 7.494], [2.1, 6.208, 7.043], [9.219, 7.242, 5.876], [4.06, 9.236, 6.203], [2.875, 1.327, 7.248], [0.035, 2.18, 13.188], [3.12, 4.274, 8.468], [8.546, 5.795, 5.551], [8.121, 4.847, 11.89], [5.948, 0.748, 11.512], [1.636, 7.568, 6.27], [8.791, 6.145, 12.632], [5.764, 4.244, 8.443], [7.548, 5.206, 10.369], [3.389, 2.32, 11.317], [8.265, 1.59, 6.379], [3.917, 8.306, 9.227], [1.284, 7.405, 10.38], [4.557, 2.904, 10.332], [7.704, 10.415, 10.072], [0.289, 7.352, 5.344], [3.415, 0.221, 6.204], [1.288, 6.95, 11.888], [-0.162, 9.522, 16.843], [9.588, 9.929, 8.207], [6.979, 4.175, 12.78], [2.04, 2.605, 10.462], [8.301, 1.431, 12.036], [7.849, 1.303, 7.958], [10.303, 8.498, 8.257], [2.657, 5.803, 8.517], [1.466, 6.005, 9.559], [7.112, 9.356, 7.576], [8.732, 4.411, 6.37], [4.313, 8.902, 7.754], [8.168, 8.371, 5.342], [1.048, 1.804, 9.475], [4.17, 5.418, 14.529], [10.432, 8.093, 9.814], [4.19, 2.051, 7.894], [7.878, 3.098, 5.877], [7.455, 0.002, 13.752], [0.553, 5.459, 19.829], [9.399, 6.417, 17.097], [2.079, 7.714, 18.303], [0.445, 4.033, 23.537], [6.164, 3.747, 19.012], [3.947, 4.033, 23.537], [0.446, 9.282, 23.537], [9.198, 1.624, 21.528], [5.942, 1.257, 14.077], [7.697, 6.622, 14.991], [7.446, 9.281, 23.536], [8.153, 4.79, 16.322], [3.536, 6.348, 16.123], [2.162, 1.343, 19.352], [3.948, 9.281, 23.537], [3.128, 7.976, 19.802], [5.697, 9.599, 21.717], [5.695, 1.626, 21.528], [9.198, 9.598, 21.716], [5.314, 0.508, 17.529], [6.768, 6.112, 17.421], [6.798, 7.867, 16.393], [2.196, 8.131, 23.108], [3.943, 6.841, 23.475], [1.815, 0.579, 17.562], [9.198, 2.882, 23.11], [3.748, 10.308, 19.849], [3.947, 5.466, 22.007], [7.449, 4.032, 23.538], [7.449, 6.84, 23.478], [3.948, 1.592, 23.484], [9.178, 9.78, 18.854], [2.196, 4.35, 21.719], [3.673, 5.8, 19.894], [1.68, 5.422, 16.965], [9.198, 4.346, 21.715], [5.697, 2.881, 23.111], [9.198, 8.13, 23.108], [7.561, 0.2, 19.848], [0.447, 6.84, 23.481], [3.948, 0.219, 22.012], [2.191, 6.877, 21.524], [7.509, 5.866, 19.974], [0.448, 1.591, 23.483], [3.344, 2.873, 18.843], [5.704, 5.578, 19.052], [0.496, 7.564, 16.702], [2.199, 1.629, 21.529], [6.54, 3.726, 15.95], [9.287, 6.114, 19.131], [2.197, 2.883, 23.112], [0.908, 2.962, 19.156], [0.333, 0.291, 19.898], [2.23, 4.624, 18.763], [5.698, 4.349, 21.719], [5.698, 6.874, 21.525], [5.785, 9.912, 19.056], [4.974, 8.047, 19.066], [4.18, 5.067, 17.568], [4.864, 7.872, 16.201], [7.448, 0.216, 22.01], [0.446, 5.468, 22.008], [8.864, 4.239, 18.167], [6.692, 9.587, 15.324], [7.447, 1.59, 23.479], [0.448, 0.219, 22.011], [9.555, 1.106, 17.784], [7.449, 5.466, 22.008], [9.2, 6.874, 21.526], [5.697, 8.131, 23.107], [2.198, 9.602, 21.72], [7.404, 8.981, 18.008], [5.099, 2.799, 17.42], [4.62, 7.268, 13.354], [4.818, 9.436, 13.018], [2.395, 5.097, 12.45], [4.67, 0.09, 15.332], [8.738, 1.045, 14.748], [2.208, 7.838, 15.683], [2.207, 3.454, 15.768], [5.344, 3.418, 14.038], [9.429, 3.638, 15.215], [9.948, 8.018, 18.966], [3.996, 2.195, 15.571], [9.325, 2.565, 19.422], [8.271, 8.678, 13.306], [1.846, 7.74, 13.663]]}, "notes_on_the_results": {"known_limit": "Where our DFT code holds a lanthanide's 4f shell in the core, it uses pslibrary's PAW files with an added f projector. That projector was set by agreement with VASP, so a repeat in VASP isn't wholly independent. "}, "run_times": ["melt and quench of 2 cells with the learned potential PET-MAD, 64 runs (160 atoms): 2,062 to 4,887 s each on 4 vCPUs (AMD EPYC, Intel Xeon).", "r²SCAN relaxation in our DFT code, 120 runs (160 atoms): 135 to 909 s each on 16 vCPUs (AMD EPYC, Intel Xeon).", "HSE06 single point in our DFT code, 3 runs (160 atoms): 547 to 818 s each on 16 vCPUs (AMD EPYC)."]}